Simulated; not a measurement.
{"step": "CH2CHC* → CHCHC* + H*", "face": "C54-TiSi₂(111)", "about": "Part of a network of reactions for the thermal atomic layer deposition of TiSi2 on itself. The slab was cut from the crystal at rev-vdW-DF2's lattice (a = 4.805, b = 8.267, c = 8.541 Å), and is 6.9 Å thick, with its lowest 42% of atoms held and Si outermost. In rev-vdW-DF2 it had the lowest surface energy of 26 endings of 9 low-index faces that aren't polar, each in its smallest cell, at chemical potentials midway between those of the film's equilibria with its two neighbouring solids. In rev-vdW-DF2's tests of this slab with Cl, CO and an adatom, a finer k-mesh than the energies' moved an energy of adsorption by up to 0.01 eV (1.1%), a wider cell (where the site was the same) by 0.006 eV (0.5%), and more held layers by 0.04 eV (3.5%), where the percentages are of those energies' mean size. The film is taken to be this form of the crystal, though it may grow in another, or be amorphous.", "method": "Plane-wave PAW DFT in our DFT code. rev-vdW-DF2 made the structures and vibrations, from starts that learned potentials proposed, and r²SCAN+rVV10, optB88-vdW and RPBE are single points on those structures. optB88-vdW is close kin to rev-vdW-DF2, so their agreement shows little, and RPBE has no dispersion, so it binds large fragments too weakly. A star marks what is adsorbed. Each fragment is alone in its cell on a clean face, where a film that grows is crowded and rough. Energies are electronic, with no zero-point energy unless they say so. The slab is Ti24Si48, with its lowest 30 atoms held, in a cell of 1.36 nm² by 22.5 Å, with a dipole correction. Its k-mesh is 2×2 shifted for structures and 3×3 for energies, which are extrapolated from a Gaussian smearing of 0.2 eV. Each energy had a search for lower electronic states. rev-vdW-DF2's also tested for a magnet, and the other methods have spin only where it found one. Wavenumbers are with the slab held still, so by the reduced mass the stretch of a bond to one of its atoms is too low, by up to about half where that atom is much the lighter. Reactants and products are each at their lowest found, and apart, from runs that aren't among those timed here. Atoms count as bonded within 1.22 times the sum of their covalent radii plus 0.1 Å, and hollows of different stacking aren't told apart.", "search": "The learned potential PET-MAD began 18 scans and 40 guesses with the bonds half made, and refined the lowest, which it also tried at 24 other places. Another learned potential climbed from 32 copies of the lowest tops. DFT tried 3 of the lowest paths, and a lower one may exist. Moves between sites and conformers are taken to be faster than the step. One calculator jumped between all these structures, which is the likely cause of any warning on its trajectory's energy.", "known_errors": ["Against 15 barriers of small molecules on Ru, Rh, Ir and NiAl, derived from measurements (three are those of functionals that match molecular beams, one of them RPBE), the mean absolute error was 0.41 eV (46% of the mean size) in rev-vdW-DF2, 0.50 (55%) in r²SCAN+rVV10, 0.35 (39%) in optB88-vdW and 0.16 (18%) in RPBE. On average rev-vdW-DF2 put the 7 from the gas 0.56 eV (77%) too low, the 5 splittings on the surface 0.29 eV (31%) too low and the 3 recombinations 0.28 eV (22%) too high. In rev-vdW-DF2, 29 differences between them of over 0.2 eV (0.87 on average) were 58% off, and 86% had the right sign. So rev-vdW-DF2 missed our pass mark (0.2 eV and 25%, with differences under 50% off and 85% right in sign). RPBE met it. Trends between faces are barely tested. No measured case had a halogen, a precursor or a large ligand, or was on Mo or a silicide.", "A random 162 steps were searched again on PET-MAD alone, about three times as hard and from another seed. In rev-vdW-DF2 its top was over 0.1 eV lower (about 14% of a typical barrier) in 24, and that much higher in 11. Only 10 of the lower ones were converged saddles that lead to the products, and those were at most 0.5 eV lower.", "As a test of the program alone, VASP made r²SCAN+rVV10 single points on the same structures for 1099 steps of smaller fragments without spin. Its barriers differed from our DFT code's by a mean 0.004 eV (0.6% of their mean size), and by at most 0.03."], "outcome": "The top is a saddle that was converged on DFT's forces, with a negative curvature along its mode. DFT relaxations from its two sides gave the structures before and after it. Those could stop at 0.05 eV/Å, so either may be a shelf and no true minimum.", "top_above_the_reactants_eV": {"rev-vdW-DF2": 0.82, "r²SCAN+rVV10": 0.94, "optB88-vdW": 0.93, "RPBE": 1.07, "range": "0.25 eV, 27% of their mean size (0.12 eV without RPBE)"}, "reaction_energy_eV": {"rev-vdW-DF2": 0.0, "r²SCAN+rVV10": 0.02, "optB88-vdW": 0.05, "RPBE": 0.25, "range": "0.25 eV, of values near zero (0.05 eV without RPBE)", "signs": "too near zero to tell"}, "rates": {"about": "By transition-state theory, at kT/h over the highest in free energy of the top and the two sides, with no tunnelling, diffusion or count of equivalent paths. Where two fragments meet, a constant is per site, and is to be multiplied by both coverages. The adsorbate's atoms vibrate harmonically on a rigid slab, with imaginary modes and those under 50 cm⁻¹ raised to that, which understates the entropy of what is loosely bound.", "°C": [200, 300, 400], "forward": {"rev-vdW-DF2_zero_point_change_to_the_top_eV": -0.18, "rev-vdW-DF2_prefactor_over_the_top_at_300_°C_per_s": "7.0e+12", "log10_rate_constant_per_s": {"rev-vdW-DF2": [6.0, 7.3, 8.1], "r²SCAN+rVV10": [4.7, 6.2, 7.2], "optB88-vdW": [4.8, 6.2, 7.3], "RPBE": [3.3, 5.0, 6.3], "range": [2.7, 2.3, 1.8], "range_without_RPBE": [1.3, 1.1, 0.9]}}, "backward": {"rev-vdW-DF2_zero_point_change_to_the_top_eV": -0.04, "rev-vdW-DF2_prefactor_over_the_top_at_300_°C_per_s": "8.4e+12", "log10_rate_constant_per_s": {"rev-vdW-DF2": [4.6, 6.1, 7.1], "r²SCAN+rVV10": [3.5, 5.2, 6.4], "optB88-vdW": [3.9, 5.5, 6.6], "RPBE": [4.6, 6.1, 7.1], "range": [1.1, 0.9, 0.7], "range_without_RPBE": [1.1, 0.9, 0.7]}}}, "in_rev-vdW-DF2": {"apart": {"CH2CHC*": "C to 2 Si and 1 Ti; C to 1 Ti; C to 1 Si", "CHCHC*": "C to 2 Si and 2 Ti; C to 1 Si and 1 Ti", "H*": "H to 1 Si and 1 Ti"}, "along_the_path": {"before": {"eV_against_the_top_on_the_structures_mesh": -0.71, "parting_C4–H6_Å": 1.13, "bonded": "C to 2 Si and 2 Ti; C to 1 Ti; C to 1 Si and 1 Ti"}, "top": {"eV_against_the_top_on_the_structures_mesh": 0.0, "parting_C4–H6_Å": 1.72, "bonded": "C to 2 Si and 2 Ti; C to 1 Ti; C to 1 Si and 1 Ti; H to 1 Ti"}, "after": {"eV_against_the_top_on_the_structures_mesh": -0.5, "parting_C4–H6_Å": 2.79, "bonded": "C to 2 Si and 2 Ti; C to 1 Si and 1 Ti; H to 1 Si and 1 Ti"}}, "at_the_top": {"bonds_to_the_slab_Å": {"C1–Si(s)": [1.9, 2.01], "C1–Ti(s)": [2.27, 2.41], "C2–Ti(s)": [2.67], "C4–Si(s)": [1.87], "C4–Ti(s)": [2.36], "H6–Ti(s)": [1.79]}, "own_bonds_Å": {"C1–C2": 1.44, "C2–H3": 1.1, "C2–C4": 1.46, "C4–H5": 1.1}, "bader_charge_e": -2.66, "bader_charges_e": {"C1": -1.55, "C2": -0.1, "H3": 0.03, "C4": -0.87, "H5": 0.05, "H6": -0.21}, "work_function_eV": {"clean": 4.68, "with_it": 4.44}, "d_band_centre_of_the_bonded_atoms_when_clean_eV": 1.1, "largest_move_of_a_slab_atom_Å": 0.65, "wavenumbers_cm-1": "986i 203 283 354 449 460 545 577 653 829 907 966 1149 1202 1332 1558 2909 2995", "structure_Å": "C1 0.00 0.00 0.20; C2 1.28 0.23 0.80; H3 1.39 1.17 1.38; C4 2.42 -0.67 1.00; H5 2.80 -0.70 2.03; H6 3.88 0.21 0.79; Ti(s) 0.84 0.68 -1.79; Ti(s) -2.12 -0.12 -0.96; Si(s) -0.17 -1.70 -0.64; Si(s) -0.79 1.85 0.14; Ti(s) 3.65 -0.15 -0.94; Si(s) 2.38 -2.31 0.10"}}, "run_times": ["a search for a fragment's poses with the learned potential PET-MAD (78 atoms): 508 s on 16 vCPUs (AMD EPYC).", "a search for a step's saddles with the learned potential PET-MAD (78 atoms): 881 s on 16 vCPUs (AMD EPYC).", "rev-vdW-DF2 search for a saddle and its ends in our DFT code, with the learned potential PET-MAD choosing the steps (78 atoms): 1,466 s on 16 vCPUs (Intel Xeon).", "rev-vdW-DF2 relaxation of a slab in our DFT code (72 atoms): 25 s on 16 vCPUs (AMD EPYC).", "rev-vdW-DF2 single point on a slab in our DFT code, with a search for lower electronic states, 3 runs (72 to 78 atoms): 15 to 196 s each on 16 vCPUs (AMD EPYC).", "r²SCAN+rVV10 single point on a slab in our DFT code, with a search for lower electronic states, 2 runs (72 to 78 atoms): 68 to 237 s each on 16 vCPUs (AMD EPYC, Intel Xeon).", "optB88-vdW single point on a slab in our DFT code, with a search for lower electronic states, 2 runs (72 to 78 atoms): 23 to 32 s each on 16 vCPUs (AMD EPYC).", "RPBE single point on a slab in our DFT code, with a search for lower electronic states, 2 runs (72 to 78 atoms): 31 to 58 s each on 16 vCPUs (AMD EPYC, Intel Xeon).", "searches for saddles and their ends with a learned potential, and not DFT (78 atoms): 10 s on one shared H100.", "rev-vdW-DF2 force constants of an adsorbate by finite differences in our DFT code (78 atoms): 1,217 s on 16 vCPUs (Intel Xeon)."]}